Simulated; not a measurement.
{"formula": "BaLa2O4", "space_group": "Pnma", "property": "infrared spectrum", "method": {"name": "r²SCAN, from the harmonic vibrations at Γ and the Born charges", "program": "dft", "known_error": "In our tests of r²SCAN on 200 measured infrared and Raman lines of 41 crystals, half of the frequencies were within 1.6% and nine in ten within 7%, soft ones worst, but no intensity was compared with a measurement."}, "notes": ["By symmetry, the optical modes are 14Ag + 7B1g + 14B2g + 7B3g, seen in Raman spectra alone; 13B1u + 6B2u + 13B3u, seen in infrared spectra alone; and 7Au, seen in neither.", "The lines are at their harmonic, transverse frequencies. Stability away from Γ wasn't calculated. Only some are described one by one, mostly the strongest. Intensities are areas, averaged over directions and for a mole of the formula as it's written. A relative one has the largest as 100, and is null where symmetry forbids the line. Brackets give the direction of the field that is absorbed. Only the main shares of the kinetic energy are given. A line with no motion named may still stretch bonds.", "The remaining notes are on the crystal's structure and ground state.", "The gap in r²SCAN is typically 20 to 30% too narrow, by our tests."], "caution": "The crystal's structure or ground state is in some doubt; see the notes after the results.", "structure": {"cell": {"a": 10.715, "b": 3.703, "c": 12.652}, "sites": [["Ba", "4c", 0.2508, 0.25, 0.1456], ["La", "4c", 0.0733, 0.25, 0.8851], ["La", "4c", 0.0844, 0.25, 0.3886], ["O", "4c", 0.0685, 0.25, 0.5777], ["O", "4c", 0.2853, 0.25, 0.8219], ["O", "4c", 0.3726, 0.25, 0.5163], ["O", "4c", 0.4913, 0.25, 0.2837]], "relaxed_in": "r²SCAN", "starting_structure": "a calculated one from the Materials Project"}, "values": {"infrared_active_lines": 32, "strongest_line_cm-1": 194, "its_intensity_km_per_mol": 1957, "total_intensity_km_per_mol": 6266, "highest_polar_longitudinal_frequency_cm-1": 549, "lines": [{"frequency_cm-1": 44, "symmetry": "Au", "relative_intensity": null, "raman_active": false, "kinetic_energy": "Ba 62%, La 33%"}, {"frequency_cm-1": 194, "symmetry": "B2u (∥ b)", "relative_intensity": 100, "raman_active": false, "kinetic_energy": "O 87%", "motion": "stretches La–O"}, {"frequency_cm-1": 211, "symmetry": "B3u (∥ a)", "relative_intensity": 36, "raman_active": false, "kinetic_energy": "O 83%, La 16%", "motion": "stretches La–O"}, {"frequency_cm-1": 220, "symmetry": "B1u (∥ c)", "relative_intensity": 52, "raman_active": false, "kinetic_energy": "O 76%, La 22%", "motion": "stretches La–O"}, {"frequency_cm-1": 226, "symmetry": "B3u (∥ a)", "relative_intensity": 28, "raman_active": false, "kinetic_energy": "O 76%, La 23%"}, {"frequency_cm-1": 227, "symmetry": "B1u (∥ c)", "relative_intensity": 29, "raman_active": false, "kinetic_energy": "O 75%, La 25%", "motion": "stretches La–O"}, {"frequency_cm-1": 326, "symmetry": "B1u (∥ c)", "relative_intensity": 14, "raman_active": false, "kinetic_energy": "O 98%", "motion": "stretches La–O"}, {"frequency_cm-1": 337, "symmetry": "B3u (∥ a)", "relative_intensity": 18, "raman_active": false, "kinetic_energy": "O 98%", "motion": "stretches La–O"}, {"frequency_cm-1": 342, "symmetry": "B2u (∥ b)", "relative_intensity": 12, "raman_active": false, "kinetic_energy": "O 97%", "motion": "stretches La–O"}, {"frequency_cm-1": 538, "symmetry": "B2g", "relative_intensity": null, "raman_active": true, "kinetic_energy": "O 95%", "motion": "stretches La–O"}], "all_absorbing_lines_cm-1": [53, 54, 61, 75, 85, 90, 105, 111, 121, 124, 146, 149, 159, 177, 194, 211, 213, 220, 226, 227, 263, 274, 280, 326, 337, 342, 406, 406, 478, 479, 520, 530], "their_relative_intensities": [3, 1, 0, 0, 0, 0, 8, 7, 3, 3, 0, 1, 0, 0, 100, 36, 1, 52, 28, 29, 2, 0, 0, 14, 18, 12, 1, 0, 1, 0, 0, 2]}, "ground_state": {"method": "r²SCAN", "program": "dft", "energy_above_hull_meV_per_atom": 0, "magnetic_order": "none"}, "notes_on_the_results": {"notes": ["The Born charges, as means over directions and each element's atoms, are 2.65 for Ba, 4.06 for La and −2.69 for O.", "The remaining notes are on the crystal's structure and ground state.", "Learned potentials relaxed some other structures of this formula and put them higher, and DFT didn't calculate them, so one may still be lower."]}, "run_times": {"this_property": ["r²SCAN DFPT Γ-point phonons, permittivity and Born charges with their ground state (28 atoms, 20 k-points, 80-point k-mesh for the field's response in a reduced basis): 2.2 min on one H100 GPU."]}}